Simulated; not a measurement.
{"formula": "MgRh2In", "space_group": "Fm-3m", "property": "Bader charges", "method": {"name": "r²SCAN, with Bader's analysis of the density", "program": "our DFT code", "known_error": "In our tests on over 100 crystals, our DFT code's and VASP's mean charges of an element differed by 0.01 e in the median, and by about 0.3 e at most, in perchlorates, where our DFT code's match a calculation with all the electrons."}, "notes": ["A Bader charge is not an oxidation state: in a salt it's usually smaller, and in an alloy it also counts how the atoms share the space.", "Our own script averages the atoms' charges, and gives any maximum of the density on a bond between two like atoms of a non-metal or metalloid to those atoms.", "Electrons between the atoms, as in an electride, count as an atom's unless the density has a maximum there."], "structure": {"cell": {"a": 6.292}, "sites": [["Mg", "4a", 0, 0, 0], ["Rh", "8c", 0.25, 0.25, 0.25], ["In", "4b", 0.5, 0.5, 0.5]], "relaxed_in": "r²SCAN", "starting_structure": "a calculated one from the Open Quantum Materials Database"}, "values": {"mean_charges_e": {"Mg": 1.6, "Rh": -1.06, "In": 0.51}, "mean_basin_volumes_Å3": {"Mg": 5.2, "Rh": 20.8, "In": 15.6}}, "ground_state": {"method": "r²SCAN", "program": "our DFT code", "energy_above_hull_meV_per_atom": 0, "magnetic_order": "none"}, "run_times": {"this_property": ["Our DFT code, r²SCAN single point with Bader charges (4 atoms, 15×15×15 k-mesh): 9 s on 4 vCPUs (AMD EPYC)."]}}